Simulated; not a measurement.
{"formula": "La2Ag6In", "space_group": "P-3m1", "property": "relaxed structure and formation energy", "method": {"name": "r²SCAN", "program": "dft", "known_error": "On alloys and other crystals with few anions or none in our tests, it missed measured formation enthalpies by 0.05 eV per atom and volumes by 1.5% on average. Its competing phases and elements may have used any of our builds. Put on one zero, their energies agreed within 0.13 meV per atom in nine of ten, but about one magnetic run in fifty ended in another state."}, "notes": ["The hull is built from a list of measured and predicted phases of these elements, in the same method. Most of those were relaxed by a learned potential and then loosely by DFT, which in a few left the potential's cell as it was.", "In our tests the cohesive energies of 22 transition metals missed by 0.4 eV per atom on average, and a compound carries its elements' errors in proportion.", "The states at the Fermi level are averaged over about 0.1 eV.", "The formation energy is relative to double hcp La, fcc Ag and tetragonal In.", "Our list of phases has no other structure of this formula, so none was compared."], "values": {"formation_energy_eV_per_atom": -0.263, "energy_above_hull_meV_per_atom": 55, "cohesive_energy_eV_per_atom": 3.32, "band_gap_eV": 0.0, "states_at_fermi_level_per_eV_per_atom": 0.5, "unenhanced_sommerfeld_coefficient_mJ_per_K2_per_mol_of_atoms": 1.18, "density_g_per_cm3": 8.46, "volume_Å3_per_atom": 22.68, "magnetic_order": "none", "dimensions_of_bonding": 3, "is_polar": false, "nearest_neighbours_Å": {"Ag–Ag": 2.8, "Ag–In": 2.85, "La–Ag": 3.28}, "neighbours": {"La": "12 Ag (6 at 3.28, 3 at 3.47 and 3 at 3.54 Å), 3 In at 3.69 Å and 3 La at 4.05 Å", "Ag": "6 Ag (2 at 2.80, 2 at 2.81 and 2 at 3.35 Å), 1 In at 2.85 Å and 4 La (2 at 3.28, 1 at 3.47 and 1 at 3.54 Å)", "In": "6 Ag at 2.85 Å and 6 La at 3.69 Å [icosahedron]"}, "lowest_mixture_of_other_formulas": [{"formula": "La14Ag51", "space_group": "P-6", "share_of_atoms": 0.516, "formation_energy_eV_per_atom": -0.253, "structure_is_from": "the Materials Project"}, {"formula": "LaAg4In", "space_group": "F-43m", "share_of_atoms": 0.302, "formation_energy_eV_per_atom": -0.29, "structure_is_from": "Alexandria"}, {"formula": "LaAgIn", "space_group": "Imm2", "share_of_atoms": 0.182, "formation_energy_eV_per_atom": -0.546, "structure_is_from": "Alexandria"}], "energy_above_that_mixture_meV_per_atom": 55}, "structure": {"cell": {"a": 6.161, "c": 6.209}, "sites": [["La", "2d", "1/3", "2/3", 0.1563], ["Ag", "6i", 0.181, 0.819, 0.6629], ["In", "1a", 0, 0, 0]], "relaxed_in": "r²SCAN", "before_relaxation": {"source": "a calculated one from the Alexandria database", "space_group": "P-3m1", "cell": {"a": 6.274, "c": 6.138}, "sites": [["La", "2d", "1/3", "2/3", 0.157], ["Ag", "6i", 0.1823, 0.8177, 0.6656], ["In", "1a", 0, 0, 0]]}}, "notes_on_the_results": {"notes": ["DFT reaches this structure both by itself and after a learned potential has taken the relaxation's first steps. No distortion of lower symmetry was looked for, except any that an order of spins or orbitals brings, so the crystal may be unstable against one.", "No lower state came from starting with parallel or opposed spins."]}, "run_times": {"relaxation_and_ground_state": ["The learned potential PET-MAD, first guess at the structure, which DFT may not use (9 atoms): 14 s on 4 vCPUs (Intel Xeon).", "r²SCAN single point, 9 runs (9 atoms): from 10 s (6×6×6 k-mesh, light settings) to 20 s (180 k-points, spin-polarised, light settings) on 4 vCPUs, summing to 2.3 min.", "r²SCAN single point, 4 runs (18 atoms, spin-polarised, light settings): from 10 s (108 k-points) to 18 s (90 k-points) on 16 vCPUs (AMD EPYC), summing to 56 s.", "r²SCAN relaxation, 2 runs (9 atoms): 8 s (180 k-points, 6 steps) and 21 s (243 k-points, 7 steps) on 16 vCPUs.", "r²SCAN relaxation (9 atoms, 5×5×5 k-mesh, 7 steps): 16 s on 4 vCPUs (AMD EPYC).", "r²SCAN single point with band energies (9 atoms, 336 k-points, bands at 143 k-points): 8 s on 16 vCPUs (AMD EPYC).", "Together these used 36 vCPU-minutes."]}}